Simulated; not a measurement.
{"material": "HfO2 with Sr on 3.12% of the cation sites and compensating vacancies on 1.56% of the O sites, as a (001) film at -1% biaxial strain", "wanted": "its permittivity, stiffness and piezoelectric constants", "series": ["Fluorite oxides with 1 Sr on cation sites and 1 anion vacancy, in a cell of 32 formula units, as a (001) film at -1% strain: the host changes", "HfO2 with 1 Sr on cation sites and 1 anion vacancy, in a cell of 32 formula units, as a (001) film: the strain changes", "HfO2 with 1 X on cation sites and 1 anion vacancy, in a cell of 32 formula units, as a (001) film at -1% strain: the element X changes"], "method": "Plane-wave PAW DFT in our DFT code, at 0 K, in a neutral periodic cell of 32 formula units, Hf31SrO63, with a smooth cutoff centred at 570 eV (510 in HSE06). Structures were searched with the learned potential PET-MAD, and relaxed on the forces of r²SCAN+rVV10. The cations are in one fixed quasi-random arrangement. Vacancies and guest anions are on the lowest sites that a search of each stress-free phase found. The search for the tetragonal phase leans against forms in which Hf and Zr lose their eighth bond, so such a form can lie lower. The film is a bulk cell with no surfaces, whose plane is held at this strain from the same composition's stress-free polar phase (positive is tensile). It can stretch and shear out of that plane. The other phases are clamped to that plane, each in the lowest of the orientations that fit it best. One that wasn't found may last in an orientation that fits less well. Values in r²SCAN, PBEsol and LDA are each relaxed again in that functional, on its own lattice. Gaps are between the last filled and the first empty level on four k-points that include Γ, after a search for lower electronic states, and HSE06's are on the r²SCAN+rVV10 structures. Optical permittivities and Born charges are by perturbation theory, on k-points that our DFT code refines. The ions' harmonic response, the stiffness and the Berry phases are by finite differences on the k-point (¼, ¼, ¼).", "definitions": "Permittivities are relative and at fixed strain, stiffnesses are at fixed field, and piezoelectric constants are the proper ones. All are those of one domain, with no part from moving walls, hopping defects or a change of phase. Axes 1, 2 and 3 are x, y and z, which lie along or near each cell's a, b and c. In the polar phase a is the long axis, and c points along the polarisation as counted from the fluorite structure. The tetragonal phase has a cell like the fluorite's, and its fourfold axis is that of its largest shift, which is usually a. d33f is along the normal of the film, with the plane across it clamped. A mean is a third of the trace. Stiffnesses are the slopes of the stress in the strained state, and C13 is that of σ3. The effective polar frequency is that at which one vibration with all the Born charges' strength would give the ions' part of the permittivity. The shifts are means along axis 3, for a field or a strain along it, and linearity is tested only there. Coordinations are Hoppe's effective ones.", "known_errors": ["Mean errors of r²SCAN+rVV10 against measurements at room temperature, with marks that were set beforehand: monoclinic and polar fluorites' static permittivity, 17% on 4 values (mark 25%); bulk yttria-stabilised zirconia's static permittivity, 21% on 4 values (mark 20%) and 44% on 1 change with doping, which misses; doped tetragonal and cubic films' static permittivity, 41% on 6 values (mark 25%), which misses; yttria-stabilised zirconia's optical permittivity, 9% on 1 value (mark 10%).", "For HfO2 and its alloys alone, the sizes were off by these amounts: static permittivity −31 to +145% (8 values).", "For ZrO2 and its alloys alone, the sizes were off by these amounts: static permittivity −11 to +27% (6 values); optical permittivity +9% (1 value).", "Laboratories differ by up to about half on these permittivities. Stiffnesses, piezoelectric constants, strained films and uncompensated vacancies weren't checked against measurements.", "Against denser k-meshes, in one or two doped cells, the semilocal permittivities, stiffnesses and e33 moved by 0.2% at most, and the shears' e by under 2%, but the one k-point splits tetragonal HfO2's two equal principal values by up to 6%.", "In 16 polar cells VASP, along our DFT code's patterns of shifts, differed on average by 2.9% in the ions' part of ε33, 3.7% in e33 and 0.6% in C33.", "In 3 doped hafnias, the standard deviation between two or three quasi-random arrangements was 0 to 2% in the monoclinic phase's mean static permittivity, 1 to 5% in the polar one's, 18 to 39% in the tetragonal one's and 7 to 43% in e33.", "In 5 doped zirconias, the standard deviation between two or three quasi-random arrangements was 0 to 1% in the monoclinic phase's mean static permittivity, 1 to 10% in the polar one's, 2 to 7% in the tetragonal one's and 3 to 32% in e33."], "phases": {"polar orthorhombic (Pca2₁)": {"mean_static_permittivity": {"r²SCAN+rVV10": 20.2, "r²SCAN": 20.8, "PBEsol": 21.5, "LDA": 20.5}, "static_permittivity_normal_to_the_film": {"r²SCAN+rVV10": 21.4, "r²SCAN": 22.0, "PBEsol": 22.4, "LDA": 21.2}, "static_permittivity_11_22_33": {"r²SCAN+rVV10": [18.2, 21.0, 21.4], "r²SCAN": [18.7, 21.7, 22.0], "PBEsol": [19.4, 22.8, 22.4], "LDA": [18.4, 21.7, 21.2]}, "mean_optical_permittivity": {"r²SCAN+rVV10": 4.69, "r²SCAN": 4.66, "PBEsol": 5.09, "LDA": 5.11}, "e33_C_per_m2": {"r²SCAN+rVV10": -1.13, "r²SCAN": -0.97, "PBEsol": -1.05, "LDA": -1.24}, "e31_C_per_m2": {"r²SCAN+rVV10": -1.1, "r²SCAN": -1.26, "PBEsol": -1.06, "LDA": -0.88}, "e32_C_per_m2": {"r²SCAN+rVV10": -1.53, "r²SCAN": -1.49, "PBEsol": -1.46, "LDA": -1.47}, "e15_C_per_m2": {"r²SCAN+rVV10": -0.13, "r²SCAN": -0.17, "PBEsol": -0.12, "LDA": -0.06}, "e24_C_per_m2": {"r²SCAN+rVV10": 0.62, "r²SCAN": 0.61, "PBEsol": 0.66, "LDA": 0.69}, "d33f_pm_per_V": {"r²SCAN+rVV10": -2.83, "r²SCAN": -2.4, "PBEsol": -2.74, "LDA": -3.09}, "C11_C22_C33_GPa": {"r²SCAN+rVV10": [427, 394, 402], "r²SCAN": [411, 395, 404], "PBEsol": [406, 377, 386], "LDA": [438, 394, 400]}, "C23_C13_C12_GPa": {"r²SCAN+rVV10": [135, 131, 174], "r²SCAN": [135, 124, 166], "PBEsol": [132, 129, 168], "LDA": [140, 144, 186]}, "C44_C55_C66_GPa": {"r²SCAN+rVV10": [97, 97, 136], "r²SCAN": [95, 92, 132], "PBEsol": [89, 90, 127], "LDA": [94, 98, 136]}, "gap_eV": {"r²SCAN+rVV10": 4.22, "r²SCAN": 4.26, "PBEsol": 3.72, "LDA": 3.68, "HSE06": 5.34}, "lattice_constants_A": {"r²SCAN+rVV10": [5.191, 4.972, 5.1], "r²SCAN": [5.207, 4.985, 5.115], "PBEsol": [5.188, 4.973, 5.099], "LDA": [5.141, 4.932, 5.055]}, "what_explains_them_in_r²SCAN+rVV10": {"volume_per_cation_site_A3": 32.9, "density_g_per_cm3": 10.454, "by_element": {"Sr": {"coordination": 6.2, "bond_A": 2.426, "bader_charge_e": 1.59, "mean_born_charge_e": 2.67, "shift_against_O_pm_per_MV_per_cm": 0.71, "shift_against_O_pm_per_percent_of_strain": -2.14}, "Hf": {"coordination": 6.7, "bond_A": 2.121, "bader_charge_e": 2.72, "mean_born_charge_e": 5.17, "shift_against_O_pm_per_MV_per_cm": 0.69, "shift_against_O_pm_per_percent_of_strain": -0.89}, "O": {"coordination": 3.4, "bond_A": 2.121, "bader_charge_e": -1.37, "mean_born_charge_e": -2.59}}, "mean_stress_in_the_plane_GPa": -4.8, "anions'_mean_polar_shift_A": 0.29, "vacancies'_and_guest_anions'_sites": [{"what": "anion vacancy", "bonded_sites": ["Hf", "Hf", "Sr"], "nearest_dopant_A": 2.0}], "effective_polar_frequency_per_cm": 316, "ions'_part_of_the_permittivity_33": {"linear": 16.8, "between fields of ±1 MV/cm": 16.8}, "with_the_ions_clamped": {"e33_C_per_m2": 0.6, "C33_GPa": 450}, "ions'_part_of_e33_C_per_m2": {"linear": -1.73, "between strains of ±0.5%": -1.73}}}, "tetragonal (P4₂/nmc)": {"not_found": "It distorted past our own limits for counting it as that phase. It ended 0.42 Å rms from the pure tetragonal phase, with 7 atoms over 0.7 Å from its sites, and 31% of the way to the antipolar phase."}, "monoclinic (P2₁/c)": {"orientation": "It has its long axis (when stress-free) along the film's normal and its twofold axis in the film's plane.", "mean_static_permittivity": {"r²SCAN+rVV10": 17.0, "r²SCAN": 17.3, "PBEsol": 17.9, "LDA": 17.1}, "static_permittivity_normal_to_the_film": {"r²SCAN+rVV10": 14.7, "r²SCAN": 15.0, "PBEsol": 15.3, "LDA": 14.6}, "static_permittivity's_principal_values": {"r²SCAN+rVV10": [14.3, 18.0, 18.6], "r²SCAN": [14.6, 18.6, 18.9], "PBEsol": [15.0, 19.0, 19.6], "LDA": [14.3, 18.1, 18.8]}, "mean_optical_permittivity": {"r²SCAN+rVV10": 4.56, "r²SCAN": 4.53, "PBEsol": 4.93, "LDA": 4.96}, "gap_eV": {"r²SCAN+rVV10": 4.38, "r²SCAN": 4.45, "PBEsol": 3.87, "LDA": 3.8, "HSE06": 5.48}, "lattice_constants_A": {"r²SCAN+rVV10": [5.191, 4.972, 5.299], "r²SCAN": [5.207, 4.985, 5.331], "PBEsol": [5.188, 4.973, 5.315], "LDA": [5.141, 4.932, 5.26]}, "what_explains_them_in_r²SCAN+rVV10": {"angles_deg": [98.2, 90.0, 90.0], "volume_per_cation_site_A3": 33.84, "density_g_per_cm3": 10.164, "by_element": {"Sr": {"coordination": 5.5, "bond_A": 2.384, "bader_charge_e": 1.59, "mean_born_charge_e": 2.69, "shift_against_O_pm_per_MV_per_cm": 0.56}, "Hf": {"coordination": 6.6, "bond_A": 2.114, "bader_charge_e": 2.71, "mean_born_charge_e": 5.11, "shift_against_O_pm_per_MV_per_cm": 0.41}, "O": {"coordination": 3.4, "bond_A": 2.116, "bader_charge_e": -1.36, "mean_born_charge_e": -2.56}}, "mean_stress_in_the_plane_GPa": -5.2, "vacancies'_and_guest_anions'_sites": [{"what": "anion vacancy", "bonded_sites": ["Hf", "Hf", "Sr"], "nearest_dopant_A": 2.0}], "effective_polar_frequency_per_cm": 350, "ions'_part_of_the_permittivity_33": {"linear": 10.3, "between fields of ±1 MV/cm": 10.3}}}}, "changes": {"from": "HfO2 with Sr on 3.12% of the cation sites and compensating vacancies on 1.56% of the O sites, as a (001) film at 0% biaxial strain", "the polar phase's static permittivity normal to the film": {"r²SCAN+rVV10": -0.6, "r²SCAN": -0.7, "PBEsol": -0.5, "LDA": -0.4, "methods_agree_on_the_sign": "yes"}, "the polar phase's e33, in C/m²": {"r²SCAN+rVV10": 0.26, "r²SCAN": 0.3, "PBEsol": 0.27, "LDA": 0.22, "methods_agree_on_the_sign": "yes"}, "the polar phase's d33 with its plane clamped, in pm/V": {"r²SCAN+rVV10": 0.76, "r²SCAN": 0.85, "PBEsol": 0.81, "LDA": 0.73, "methods_agree_on_the_sign": "yes"}, "the monoclinic phase's static permittivity normal to the film, with its long axis (when stress-free) along the film's normal and its twofold axis in the film's plane": {"r²SCAN+rVV10": -0.2, "r²SCAN": -0.3, "PBEsol": -0.3, "LDA": -0.1, "methods_agree_on_the_sign": "too close to tell"}}, "r²SCAN+rVV10_structure_of_the_polar_phase": {"cell_A": [[10.382, 0.0, 0.0], [0.0, 9.944, 0.0], [-0.014, -0.001, 10.199]], "fractional_positions": {"Sr": "0.0004 0.0154 0.0015", "Hf": "0.9809 0.9892 0.5020; 0.0137 0.7597 0.7538; 0.0144 0.7582 0.2500; 0.9830 0.4840 0.9979; 0.9810 0.4946 0.5029; 0.0155 0.2603 0.7427; 0.0103 0.2668 0.2691; 0.7668 0.9876 0.7485; 0.7661 0.9885 0.2488; 0.7382 0.7619 0.0014; 0.7324 0.7596 0.5003; 0.7654 0.4891 0.7510; 0.7650 0.4918 0.2480; 0.7288 0.2560 0.0000; 0.7286 0.2564 0.4990; 0.4818 0.9873 0.0003; 0.4809 0.9879 0.5007; 0.5175 0.7581 0.7508; 0.5162 0.7591 0.2504; 0.4885 0.4942 0.9988; 0.4825 0.4908 0.4980; 0.5175 0.2571 0.7476; 0.5150 0.2572 0.2498; 0.2640 0.9848 0.7532; 0.2636 0.9865 0.2540; 0.2328 0.7555 0.0002; 0.2302 0.7584 0.5011; 0.2665 0.4929 0.7461; 0.2652 0.4908 0.2462; 0.2521 0.2634 0.9883; 0.2351 0.2572 0.4973", "O": "0.8659 0.8506 0.8712; 0.8792 0.8502 0.6242; 0.8684 0.8536 0.3780; 0.8734 0.8413 0.1321; 0.9344 0.5829 0.8193; 0.8134 0.5883 0.5698; 0.9324 0.5858 0.3201; 0.8142 0.5812 0.0640; 0.8692 0.3450 0.8757; 0.8789 0.3538 0.6241; 0.8649 0.3544 0.3784; 0.8863 0.3472 0.1273; 0.9311 0.0885 0.7825; 0.8083 0.0825 0.5542; 0.9382 0.0853 0.3078; 0.8017 0.0938 0.0763; 0.6167 0.8958 0.8771; 0.6288 0.8951 0.6250; 0.6162 0.8946 0.3756; 0.6285 0.8971 0.1255; 0.6835 0.6595 0.8173; 0.5634 0.6609 0.5667; 0.6831 0.6596 0.3185; 0.5669 0.6616 0.0700; 0.6181 0.3958 0.8730; 0.6301 0.3953 0.6242; 0.6160 0.3957 0.3738; 0.6327 0.3937 0.1246; 0.6804 0.1580 0.8185; 0.5619 0.1593 0.5689; 0.6811 0.1607 0.3180; 0.5528 0.1630 0.0656; 0.3708 0.8507 0.8766; 0.3788 0.8526 0.6273; 0.3673 0.8505 0.3770; 0.3831 0.8543 0.1257; 0.4341 0.5892 0.8183; 0.3152 0.5882 0.5675; 0.4314 0.5862 0.3145; 0.3147 0.5823 0.0659; 0.3734 0.3568 0.8684; 0.3819 0.3520 0.6210; 0.3653 0.3533 0.3703; 0.3858 0.3555 0.1212; 0.4253 0.0929 0.8242; 0.3122 0.0874 0.5708; 0.4312 0.0876 0.3199; 0.2932 0.0852 0.0691; 0.1279 0.8830 0.8702; 0.1275 0.8975 0.6252; 0.1165 0.8948 0.3781; 0.1400 0.8778 0.1346; 0.1811 0.6536 0.8202; 0.0646 0.6608 0.5720; 0.1836 0.6570 0.3234; 0.0701 0.6440 0.0770; 0.1228 0.3929 0.8750; 0.1326 0.3947 0.6234; 0.1177 0.4008 0.3761; 0.1293 0.3554 0.1211; 0.1720 0.1520 0.8324; 0.0622 0.1671 0.5564; 0.1802 0.1599 0.3155"}}, "run_times": ["one phase's search with PET-MAD, and its r²SCAN+rVV10 relaxations in our DFT code, 6 runs (95 atoms): 542 to 3,605 s each on 4 vCPUs (AMD EPYC).", "one phase's r²SCAN+rVV10 relaxations in our DFT code as a clamped film, with starts and steps from PET-MAD, 3 runs (95 atoms): 135 to 487 s each on 8 vCPUs (AMD EPYC, Intel Xeon).", "r²SCAN+rVV10 relaxations and responses to fields and strains, for 2 phases, in our DFT code (95 atoms): 6,829 s on 16 vCPUs (Intel Xeon Platinum 8259CL).", "the phases relaxed again in r²SCAN, in our DFT code, with steps from PET-MAD (95 atoms): 266 s on 8 vCPUs (AMD EPYC 9755).", "r²SCAN relaxations and responses to fields and strains, for 2 phases, in our DFT code (95 atoms): 2,639 s on 8 vCPUs (AMD EPYC).", "the phases relaxed again in PBEsol, in our DFT code, with steps from PET-MAD (95 atoms): 129 s on 8 vCPUs (AMD EPYC).", "PBEsol relaxations and responses to fields and strains, for 2 phases, in our DFT code (95 atoms): 1,475 s on 16 vCPUs (AMD EPYC 9755).", "the phases relaxed again in LDA, in our DFT code, with steps from PET-MAD (95 atoms): 239 s on 8 vCPUs (Intel Xeon).", "LDA relaxations and responses to fields and strains, for 2 phases, in our DFT code (95 atoms): 1,746 s on 8 vCPUs (AMD EPYC).", "HSE06 single points in our DFT code, with a search for lower electronic states (95 atoms): 1,248 s on 16 vCPUs (Intel Xeon)."]}